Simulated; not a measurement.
{"formula": "Ti6C4Sb", "space_group": "Cmcm", "property": "relaxed structure and formation energy", "method": {"name": "r²SCAN", "program": "dft", "known_error": "On alloys and other crystals with few anions or none in our tests, it missed measured formation enthalpies by 0.05 eV per atom and volumes by 1.5% on average. Its competing phases and elements may have used any of our builds. Put on one zero, their energies agreed within 0.13 meV per atom in nine of ten, but about one magnetic run in fifty ended in another state."}, "notes": ["A learned potential took the relaxation's first steps, and DFT finished it. No distortion of lower symmetry was looked for, except any that an order of spins or orbitals brings, so the crystal may be unstable against one.", "The values with spin–orbit coupling rest on a further run, with no atom moved. All the others leave it out.", "The hull is built from a list of measured and predicted phases of these elements, in the same method. Most of those were relaxed by a learned potential and then loosely by DFT, which in a few left the potential's cell as it was.", "In our tests the cohesive energies of 22 transition metals missed by 0.4 eV per atom on average, and a compound carries its elements' errors in proportion.", "The states at the Fermi level are averaged over about 0.1 eV.", "A label such as Ti1 counts that element's sites, in the structure's order.", "The formation energy is relative to ω-Ti (lower in r²SCAN than its usual form), graphite and rhombohedral Sb.", "Our list of phases has no other structure of this formula, so none was compared."], "structure": {"cell": {"a": 3.181, "b": 10.448, "c": 16.55}, "sites": [["Ti", "4a", 0, 0, 0], ["Ti", "4c", 0, 0.1269, 0.25], ["Ti", "8f", 0, 0.275, 0.575], ["Ti", "8f", 0, 0.4676, 0.1431], ["C", "8f", 0, 0.0916, 0.1201], ["C", "8f", 0, 0.3607, 0.0393], ["Sb", "4c", 0, 0.8352, 0.25]], "relaxed_in": "r²SCAN", "before_relaxation": {"source": "a calculated one from the Alexandria database", "space_group": "Cmcm", "cell": {"a": 3.183, "b": 10.463, "c": 16.652}, "sites": [["Ti", "4a", 0, 0, 0], ["Ti", "4c", 0, 0.1256, 0.25], ["Ti", "8f", 0, 0.2744, 0.575], ["Ti", "8f", 0, 0.468, 0.1428], ["C", "8f", 0, 0.0925, 0.1199], ["C", "8f", 0, 0.3609, 0.0391], ["Sb", "4c", 0, 0.8355, 0.25]]}}, "values": {"formation_energy_eV_per_atom": -0.884, "energy_above_hull_meV_per_atom": 20, "cohesive_energy_eV_per_atom": 6.44, "band_gap_eV": 0.0, "states_at_fermi_level_per_eV_per_atom": 0.28, "unenhanced_sommerfeld_coefficient_mJ_per_K2_per_mol_of_atoms": 0.66, "density_g_per_cm3": 5.52, "volume_Å3_per_atom": 12.5, "magnetic_order": "none", "formation_energy_with_spin_orbit_eV_per_atom": -0.884, "band_gap_with_spin_orbit_eV": 0.0, "states_at_fermi_level_with_spin_orbit_per_eV_per_atom": 0.28, "dimensions_of_bonding": 3, "is_polar": false, "nearest_neighbours_Å": {"Ti–C": 2.05, "Ti–Sb": 2.7}, "neighbours": {"Ti1": "6 C (2 at 2.21 and 4 at 2.25 Å) and 12 Ti at 2.87 to 3.18 Å [TiC₆ octahedron]", "Ti2": "2 C at 2.18 Å (160° apart), 3 Sb (2 at 2.70 and 1 at 3.05 Å) and 10 Ti (4 at 2.90, 2 at 3.18 and 4 at 3.46 Å)", "Ti3": "5 C (1 at 2.09, 2 at 2.21 and 2 at 2.24 Å), 12 Ti at 2.92 to 3.46 Å and 1 Sb at 3.12 Å", "Ti4": "3 C (1 at 2.05 and 2 at 2.09 Å), 2 Sb at 2.75 Å and 9 Ti at 2.87 to 3.20 Å", "C1 and C2": "6 Ti at 2.05 to 2.25 Å", "Sb": "9 Ti at 2.70 to 3.12 Å and 2 Sb at 3.18 Å"}, "lowest_mixture_of_other_formulas": [{"formula": "Ti6C5", "space_group": "C2/m", "share_of_atoms": 0.786, "formation_energy_eV_per_atom": -0.984, "structure_is_from": "Alexandria"}, {"formula": "Ti10CSb6", "space_group": "P-31m", "share_of_atoms": 0.11, "formation_energy_eV_per_atom": -0.65, "structure_is_by_analogy": true}, {"formula": "TiSb", "space_group": "P6_3/mmc", "share_of_atoms": 0.104, "formation_energy_eV_per_atom": -0.567, "structure_is_from": "the Materials Project"}], "energy_above_that_mixture_meV_per_atom": 20}, "notes_on_the_results": {"notes": ["Through its 2 to 6 C, each Ti shares edges with 0 to 12 Ti, and corners with 6 to 10 Ti (Ti–C–Ti 86 to 179°). That count leaves out Sb.", "No lower state came from starting with parallel or opposed spins."]}, "run_times": {"relaxation_and_ground_state": ["The learned potential PET-MAD, first guess at the structure, which DFT may not use (22 atoms): 13 s on 4 vCPUs (AMD EPYC).", "r²SCAN single point, 2 runs (22 atoms): 29 s (160 k-points, light settings) and 31 s (40 k-points, spin-polarised) on 4 vCPUs (AMD EPYC).", "r²SCAN single point, 8 runs: from 16 s (22 atoms, 160 k-points, spin-polarised, light settings) to 44 s (44 atoms, 80 k-points, spin-polarised, light settings) on 16 vCPUs (AMD EPYC), summing to 3.6 min.", "r²SCAN relaxation, 2 runs (22 atoms): 19 s (160 k-points, 5 steps) and 35 s (441 k-points, 3 steps) on 16 vCPUs (AMD EPYC).", "r²SCAN single point with band energies (22 atoms, 160 k-points, bands at 170 k-points): 30 s on 16 vCPUs (AMD EPYC).", "r²SCAN single point with density of states (22 atoms, 96 k-points, 768-point k-mesh for the density of states): 20 s on 16 vCPUs (AMD EPYC).", "r²SCAN+SOC single point with density of states (22 atoms, 96 k-points, 768-point k-mesh for the density of states): 70 s on 16 vCPUs (Intel Xeon).", "Together these used 1.8 vCPU-hours."]}}